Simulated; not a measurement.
{"formula": "KAlCr2O8", "space_group": "P-3m1", "property": "relaxed structure and formation energy", "method": {"name": "r²SCAN", "program": "dft", "known_error": "On oxides and halides in our tests, it missed measured formation enthalpies by 0.07 eV per atom and volumes by 1% on average. Its competing phases and elements may have used any of our builds. Put on one zero, their energies agreed within 0.13 meV per atom in nine of ten, but about one magnetic run in fifty ended in another state."}, "notes": ["The hull is built from a list of measured and predicted phases of these elements, in the same method. Most of those were relaxed by a learned potential and then loosely by DFT, which in a few left the potential's cell as it was.", "In our tests the cohesive energies of 22 transition metals missed by 0.4 eV per atom on average, and a compound carries its elements' errors in proportion.", "A label such as O1 counts that element's sites, in the structure's order.", "The formation energy is relative to bcc K, fcc Al, antiferromagnetic bcc Cr and O₂ molecules.", "In a chromate or an alkali metal's vanadate, the gap in r²SCAN can be too wide, as four were by 15 to 23% in our tests."], "values": {"formation_energy_eV_per_atom": -2.222, "energy_above_hull_meV_per_atom": 0, "cohesive_energy_eV_per_atom": 5.07, "band_gap_eV": 2.58, "gap_is_direct": true, "least_direct_gap_eV": 2.58, "density_g_per_cm3": 2.84, "volume_Å3_per_atom": 14.55, "magnetic_order": "none", "dimensions_of_bonding": 3, "is_polar": false, "nearest_neighbours_Å": {"Cr–O": 1.6, "Al–O": 1.88, "K–O": 2.87}, "neighbours": {"K": "12 O (6 at 2.87 and 6 at 3.08 Å)", "Al": "6 O at 1.88 Å [AlO₆ octahedron]", "Cr": "4 O (1 at 1.60 and 3 at 1.65 Å) [CrO₄ tetrahedron]", "O1": "1 Cr at 1.60 Å and 3 K at 3.08 Å", "O2": "1 Cr at 1.65 Å, 1 Al at 1.88 Å (Cr–O–Al 162°) and 1 K at 2.87 Å"}, "shortest_distances_of_other_pairs_Å": {"Al–Cr": 3.48, "K–Al": 3.57, "K–Cr": 3.62}, "lowest_mixture_of_other_formulas": [{"formula": "KCr3O8", "space_group": "C2/m", "share_of_atoms": 0.5, "formation_energy_eV_per_atom": -2.062, "structure_is_from": "the Materials Project"}, {"formula": "K2Cr2O7", "space_group": "C2/c", "share_of_atoms": 0.229, "formation_energy_eV_per_atom": -2.031, "structure_is_from": "the Materials Project"}, {"formula": "Al2O3", "space_group": "R-3c", "share_of_atoms": 0.208, "formation_energy_eV_per_atom": -3.308, "structure_is_from": "the Materials Project"}, {"formula": "O2", "space_group": "C2/m", "share_of_atoms": 0.062, "formation_energy_eV_per_atom": -0.028, "structure_is_from": "the Materials Project"}], "energy_above_that_mixture_meV_per_atom": -35}, "structure": {"cell": {"a": 5.314, "c": 7.139}, "sites": [["K", "1a", 0, 0, 0], ["Al", "1b", 0, 0, 0.5], ["Cr", "2d", "1/3", "2/3", 0.2688], ["O", "2d", "1/3", "2/3", 0.0453], ["O", "6i", 0.1635, 0.8365, 0.3424]], "relaxed_in": "r²SCAN", "before_relaxation": {"source": "a guess, made by putting other elements into a known structure and scaling its cell", "space_group": "P-3m1", "cell": {"a": 5.343, "c": 6.935}, "sites": [["K", "1a", 0, 0, 0], ["Al", "1b", 0, 0, 0.5], ["Cr", "2d", "1/3", "2/3", 0.2703], ["O", "2d", "1/3", "2/3", 0.0311], ["O", "6i", 0.1571, 0.8429, 0.3457]]}}, "notes_on_the_results": {"notes": ["DFT reaches this structure both by itself and after a learned potential has taken the relaxation's first steps. No distortion of lower symmetry was looked for, except any that an order of spins or orbitals brings, so the crystal may be unstable against one.", "Through its 6 O, Al shares corners with 6 Cr. Through its 4 O, Cr shares corners with 3 Al. That count leaves out K.", "Another structure of this formula, one from Alexandria in space group P-3, lies 3 meV per atom below the crystal, which counts as a tie, and its volume is about 4% smaller.", "No moments survive from a start with parallel spins.", "The band gap is direct, at Γ."]}, "run_times": {"relaxation_and_ground_state": ["The learned potential PET-OMat, first guess at the structure, which DFT may not use (12 atoms): 12 s on 4 vCPUs (Intel Xeon).", "r²SCAN single point, 3 runs (12 atoms): from 9 s (72 k-points, spin-polarised) to 11 s (75 k-points, spin-polarised) on 4 vCPUs (AMD EPYC), summing to 30 s.", "r²SCAN relaxation, 2 runs (12 atoms): 5 s (36 k-points, 5 steps) and 6 s (75 k-points, 6 steps) on 4 vCPUs (AMD EPYC).", "r²SCAN single point with band energies, 2 runs (12 atoms, 72 k-points): 6 s (bands at 60 k-points) and 6 s (bands at 4 k-points) on 4 vCPUs (AMD EPYC).", "Together these used 4.3 vCPU-minutes."]}}